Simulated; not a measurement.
{"series": "Capture at the levels of C_Si–H_i in silicon", "what_changes": "the charge", "about": "These values are gathered from the members' own records, and the series may have further members that aren't given here. A pair of members is compared in the methods that have both. The methods disagree on it if two put it in opposite orders, each by more than any stated margin, and it's otherwise too close to tell if one is within that margin. Signs are counted likewise. A percentage is null where the mean size is within the margin. Agreement between methods doesn't show that they're right.", "quantities": [{"quantity": "the level above the valence band, in eV", "methods_and_checks": ["DFT, in supercells of 120 to 224 sites, with the screened hybrid HSE06, r²SCAN with 1/ε∞ of exact exchange (DD-r²SCAN), the middle-range hybrid HISS and plain r²SCAN. Each has its own band edges and its own curves, along the line between the two charges' minima. A small v is a vacancy. HSE06's levels passed their lab check, missing 55 measured ones, mostly in Si, Ge and GaN, by 0.13 eV on average (10% of the gap), while HISS's and r²SCAN's failed it. HSE06's differences within a host missed by 0.14 eV, nearly their own mean size, its only three in oxides were about 0.4 eV too shallow, and no gate oxide or silicon nitride was checked."], "members": [{"member": "(+1/0)", "note": "Its own record has further notes. It's outside the gap in r²SCAN.", "HSE06": 0.23, "DD-r²SCAN": 0.14, "HISS": 0.35, "r²SCAN": -0.01}, {"member": "(0/-1)", "note": "It's outside the gap in r²SCAN.", "HSE06": 1.11, "DD-r²SCAN": 1.09, "HISS": 1.4, "r²SCAN": 0.82}], "agreement": {"margin": 0.03, "all methods": {"on_each_member's_sign": {"disagree": 0}, "on_each_pair's_order": {"disagree": 0}}, "DD-r²SCAN against HSE06": {"on_each_member's_sign": {"agree": 2, "disagree": 0}, "on_each_pair's_order": {"disagree": 0}, "mean_difference": -0.055, "mean_absolute_difference_as_percent_of_the_mean_size": 8.2, "mean_absolute_difference_in_changes_between_members_as_percent_of_their_mean_size": 8.0}, "HISS against HSE06": {"on_each_member's_sign": {"agree": 2, "disagree": 0}, "on_each_pair's_order": {"disagree": 0}, "mean_difference": 0.205, "mean_absolute_difference_as_percent_of_the_mean_size": 30.6, "mean_absolute_difference_in_changes_between_members_as_percent_of_their_mean_size": 19.3}, "r²SCAN against HSE06": {"on_each_member's_sign": {"disagree": 0}, "on_each_pair's_order": {"disagree": 0}, "mean_difference": -0.265, "mean_absolute_difference_as_percent_of_the_mean_size": 39.6, "mean_absolute_difference_in_changes_between_members_as_percent_of_their_mean_size": 5.7}}}, {"quantity": "the mean of the two charges' relaxation energies, in eV", "methods_and_checks": ["DFT, in supercells of 120 to 224 sites, with the screened hybrid HSE06, r²SCAN with 1/ε∞ of exact exchange (DD-r²SCAN), the middle-range hybrid HISS and plain r²SCAN. Each has its own band edges and its own curves, along the line between the two charges' minima. A small v is a vacancy. These missed their lab check: 20 in HSE06, mostly in GaN, were too large by 0.17 eV on average (53% of their mean), as an offset and not a factor, though changes within a host were good to 28%."], "members": [{"member": "(+1/0)", "note": "Its own record has further notes.", "HSE06": 0.09, "DD-r²SCAN": 0.09, "HISS": 0.11, "r²SCAN": 0.08}, {"member": "(0/-1)", "HSE06": 0.09, "DD-r²SCAN": 0.09, "HISS": 0.11, "r²SCAN": 0.06}], "agreement": {"margin": 0.03, "all methods": {"on_each_member's_sign": {"agree": 2, "disagree": 0}, "on_each_pair's_order": {"agree": 0, "disagree": 0}}, "DD-r²SCAN against HSE06": {"on_each_member's_sign": {"agree": 2, "disagree": 0}, "on_each_pair's_order": {"agree": 0, "disagree": 0}, "mean_difference": 0.0, "mean_absolute_difference_as_percent_of_the_mean_size": 0.0, "mean_absolute_difference_in_changes_between_members_as_percent_of_their_mean_size": null}, "HISS against HSE06": {"on_each_member's_sign": {"agree": 2, "disagree": 0}, "on_each_pair's_order": {"agree": 0, "disagree": 0}, "mean_difference": 0.02, "mean_absolute_difference_as_percent_of_the_mean_size": 22.2, "mean_absolute_difference_in_changes_between_members_as_percent_of_their_mean_size": null}, "r²SCAN against HSE06": {"on_each_member's_sign": {"agree": 2, "disagree": 0}, "on_each_pair's_order": {"agree": 0, "disagree": 0}, "mean_difference": -0.02, "mean_absolute_difference_as_percent_of_the_mean_size": 22.2, "mean_absolute_difference_in_changes_between_members_as_percent_of_their_mean_size": null}}}, {"quantity": "the classical barrier to capturing a hole, in eV, where the level is in the gap and the curves give one under 2.5", "methods_and_checks": ["DFT, in supercells of 120 to 224 sites, with the screened hybrid HSE06, r²SCAN with 1/ε∞ of exact exchange (DD-r²SCAN), the middle-range hybrid HISS and plain r²SCAN. Each has its own band edges and its own curves, along the line between the two charges' minima. A small v is a vacancy. These missed their lab check: half of 16 in HSE06 were 0.12 to 2.3 eV where the measured activation energy is under 0.09, so a high one doesn't show that the real capture is slow."], "members": [{"member": "(+1/0)", "note": "Its own record has further notes.", "HSE06": 0.03, "DD-r²SCAN": 0.0, "HISS": 0.07}, {"member": "(0/-1)", "note": "HSE06's, DD-r²SCAN's and HISS's rest on an extended curve."}]}]}